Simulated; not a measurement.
{"property": "core-level binding energies and their shifts (XPS)", "surface": "bare amorphous InGaZnO₄", "species": "H2O2 (hydrogen peroxide), after a reaction on the surface. It is split into HO2 (bonded to the surface's Zn) and H (bonded to the surface's O). Within the adsorbate 1 O–H bond opened.", "structure_from": "r²SCAN+rVV10 in our DFT code relaxed it, after a search with a learned potential. That search was for the whole adsorbate and met this product on the way, so other products may lie lower, and the barrier to it wasn't calculated. In that functional it lies at -1.77 eV from the clean slab and the free adsorbate.", "series": ["Core levels of the products of the adsorption of oxidants on bare amorphous InGaZnO₄, changing the oxidant"], "slab": "The slab was cut from a glass that the learned potential PET-MAD-S 1.6 quenched from the melt, and that r²SCAN+rVV10 relaxed to zero stress. Its lower part is held, and carries three split water molecules. That potential placed the water, and annealed the slab, and r²SCAN+rVV10 then chose among several forms. Here its cell has 53 O, 12 Zn, 12 In, 12 Ga and 8 H in all, on 1.16 nm², which makes 0.86 of the added species per nm². This is one patch of 1.2 nm² of one glass, whose sites differ from each other and from other patches'.", "definition": "A binding energy is the energy that takes one electron out of that atom's core shell, with the other electrons relaxed and the nuclei held, as in the main line of an X-ray photoelectron spectrum (XPS). It counts from the clean face's vacuum level, with the substrate's own lines held where they are on the clean face, as spectra are aligned in practice. A measured spectrum counts from the sample's Fermi level, and so lies several eV lower, so it's the distances between the lines here, the substrate's included, that compare with one. A shift is this line less the other, so that a positive one is a higher binding energy. Its initial-state part is the change in the depth of the shell's Kohn–Sham level without a hole, and its final-state part is the rest, which is negative where the hole is better screened. Satellites, multiplets and vibrations are left out.", "method": "Plane-wave PAW DFT in VASP 6.6.1, in r²SCAN, HSE06 and PBEsol, all on that one structure, with a cutoff of 450 eV, real-space projectors, Gaussian smearing of 0.05 eV, the Γ point, and the Coulomb kernel cut off across the vacuum. The PAW files are O, Zn, In_d, Ga_d and H. Each energy is the difference of two self-consistent total energies, with and without the hole (ΔSCF). The hole is spherical and has no spin, and the rest of the core is frozen. The runs have no spin. The electron leaves the slab. Our own classical correction turns the thin slab, with a hole in every cell, into a thick solid with one hole. It treats the hole as a charge in a layered dielectric (after Komsa and Pasquarello, Phys. Rev. Lett. 110, 095505, 2013), whose permittivity is the slab's own answer to a field in r²SCAN. With a hole the bands' fillings are held, with few or no empty bands, so VASP's warnings of too few bands and of their order are expected. The energy is minimised until a step gains under 3 meV, or for at most 16 steps (twice, if those still gain over 30), in PBEsol from the ground state's orbitals, and then in each other functional from the last one's. That aims at the state which grows out of the ground state, though where the hole pulls an empty level down, electrons can drift into it. Charges are Bader's, from critic2, and count the hole's own. They're only a rough guide to a shift, since a hole makes its atom's basin swell, and the border between two atoms of one element moves easily. So a species' gain of Bader electrons overstates what the hole draws from the slab, most of all where its atom is bonded to the surface. A bond here is a distance within about 0.4 Å of the sum of two covalent radii.", "scale": "The calculation gives only differences, so each functional is made to match one measured line of each element, which no shift depends on: O 1s at 539.9 eV in H2O gas (as given by Ozaki et al., 2016); Zn 2p3/2 at 1021.8 eV from the Fermi level in zinc (as given by the X-Ray Data Booklet), with HSE06 made to match r²SCAN on ZnMe2 gas instead; Ga 2p3/2 at 1116.4 eV from the Fermi level in gallium (as given by the X-Ray Data Booklet), with HSE06 made to match r²SCAN on GaMe3 gas instead; In 3d5/2 at 443.9 eV from the Fermi level in indium (as given by the X-Ray Data Booklet), with HSE06 made to match r²SCAN on InMe3 gas instead. ", "known_errors": "Our lab check was on OH, water and small molecules on oxides, half of them on TiO₂. r²SCAN missed 14 measured shifts between two lines of one element in one sample by 0.30 eV on average, or 11% of their mean size (HSE06 by 0.31 eV and PBEsol by 0.29 eV), and by 1.1 at most, and had the right sign in 14 of the 14 of 0.2 eV or more. It missed 4 distances between lines of unlike elements by 0.34 eV on average, or 0.16% (HSE06 by 0.26 eV and PBEsol by 0.53 eV), and by 0.5 at most. That met our own marks. It had no case like this one, with such a species on this sort of substrate, so these values' errors may be larger. The scale of Zn, Ga and In is set in a metallic crystal, and carries over to other materials less well. On such scales r²SCAN's binding energies of gases were off from measurements by -0.1 to +0.1 eV for Sn, -1.2 to -0.3 eV for Ti, -1.1 to -0.3 eV for Cr, +0.3 to +0.4 eV for Fe and +0.2 to +0.9 eV for Co (at most 0.3%), and no other element was tested. A distance between such a line and another element's has that error too, and shifts between like compounds should be surer. On the molecules by which we chose the PAW files, r²SCAN's shifts differed on average from those of all-electron PySCF, whose whole core relaxes, by 0.03 eV for O (2%; 8 molecules; 0.05 eV in the final-state part alone), 0.14 eV for Zn (6%; 3 molecules; 0.29 eV in the final-state part alone), 0.04 eV for Ga (2%; 4 molecules; 0.29 eV in the final-state part alone) and 0.04 eV for In (2%; 3 molecules; 0.08 eV in the final-state part alone). In tests on a few insulators and semiconductors, a line moved by 0.03 eV on average and 0.16 at most with the holes twice as far apart, at the same coverage (21 holes, in PBEsol); by 0.03 eV on average and 0.10 at most with a thicker slab (9 holes, in PBEsol); by 0.01 eV on average and 0.08 at most with a finer k-mesh (15 holes, in PBEsol); by 0.03 eV on average and 0.13 at most with a cutoff of 600 eV and exact projectors (9 holes, in r²SCAN). Between our thin slabs of one compound, the distance of the substrate's own lines from each other varies by up to about 0.4 eV (0.7 in SrTiO₃). No shift of a surface species from a free molecule was checked against measurements, and such a one also has the error of the face's vacuum level. The lines are for this coverage, and include the field of the species in the other cells. In three PBEsol tests outside metals, a quarter of the coverage moved a line by 0.14 to 0.37 eV, or 14 to 27% of the species' change to the vacuum level. A line also depends on its structure: bonds 0.02 Å shorter moved one molecule's Hf 4f by 0.22 eV.", "substrate": {"about": "Its own lines are of a hole on one atom near the clean slab's middle, which is only 5 Å under its outermost atoms, moved by their initial-state shifts to the mean of that element's atoms there.", "binding_energy_eV": {"In 3d5/2": {"r²SCAN": 450.38, "HSE06": 450.5, "PBEsol": 450.19}, "Ga 2p3/2": {"r²SCAN": 1123.01, "HSE06": 1123.15, "PBEsol": 1122.76}, "Zn 2p3/2": {"r²SCAN": 1027.16, "HSE06": 1027.3, "PBEsol": 1027.0}, "O 1s": {"r²SCAN": 536.04, "HSE06": 536.05, "PBEsol": 536.09}}, "standard_deviation_of_those_atoms'_levels_in_r²SCAN_eV": {"In": 0.25, "Ga": 0.2, "Zn": 0.23, "O": 0.27}, "electronic_permittivity_in_the_slab's_middle_in_r²SCAN": 4.2, "change_of_the_vacuum_level_from_the_clean_face's_in_r²SCAN_eV": -0.64}, "lines": [{"line": "O 1s", "atom": "O1", "which_is": "O in HO2, bonded to O, and to Zn of the surface", "atoms_like_it_with_itself": 1, "bond_lengths_ang": {"O": [1.47], "surface Zn": [1.94]}, "hydrogen_bonds": ["accepted from O, 1.73 Å from the H"], "height_over_the_clean_face's_outermost_heavy_atom_ang": 0.1, "doubt": "Its energy was slow to settle, probably as electrons drifted into a level that the hole pulls down. So every functional's value may include some or all of that transfer, and a measured line may be split, or lie higher. ", "binding_energy_eV": {"r²SCAN": 538.1, "HSE06": 538.34, "PBEsol": 538.18}, "shifts": [{"from": "the substrate's own line", "eV": {"r²SCAN": 2.06, "HSE06": 2.3, "PBEsol": 2.09}, "initial-state_part_in_r²SCAN_eV": 1.29, "final-state_part_in_r²SCAN_eV": 0.77}, {"from": "free H2O2's O bonded to H and O", "eV": {"r²SCAN": -2.78, "HSE06": -2.55, "PBEsol": -2.79}, "initial-state_part_in_r²SCAN_eV": 0.17, "final-state_part_in_r²SCAN_eV": -2.95}], "in_r²SCAN": {"bader_charge_without_and_with_the_hole_e": [-0.61, -0.32], "species'_gain_of_bader_electrons_with_the_hole": 0.44, "correction_for_the_hole's_images_already_included_eV": 2.67}}, {"line": "O 1s", "atom": "O2", "which_is": "O in HO2, bonded to H and O, and to Zn of the surface", "atoms_like_it_with_itself": 1, "bond_lengths_ang": {"H": [0.97], "O": [1.47], "surface Zn": [2.15]}, "height_over_the_clean_face's_outermost_heavy_atom_ang": 0.3, "doubt": "Its energy was slow to settle, probably as electrons drifted into a level that the hole pulls down. So every functional's value may include some or all of that transfer, and a measured line may be split, or lie higher. ", "binding_energy_eV": {"r²SCAN": 540.08, "HSE06": 540.19, "PBEsol": 540.08}, "shifts": [{"from": "the substrate's own line", "eV": {"r²SCAN": 4.04, "HSE06": 4.14, "PBEsol": 3.99}, "initial-state_part_in_r²SCAN_eV": 2.76, "final-state_part_in_r²SCAN_eV": 1.28}, {"from": "free H2O2's O bonded to H and O", "eV": {"r²SCAN": -0.8, "HSE06": -0.7, "PBEsol": -0.89}, "initial-state_part_in_r²SCAN_eV": 1.64, "final-state_part_in_r²SCAN_eV": -2.44}], "in_r²SCAN": {"bader_charge_without_and_with_the_hole_e": [-0.76, -0.51], "species'_gain_of_bader_electrons_with_the_hole": 0.32, "correction_for_the_hole's_images_already_included_eV": 2.77}}, {"line": "Zn 2p3/2", "atom": "Zn3", "which_is": "surface Zn bonded to 3 O, and to O of the species", "atoms_like_it_with_itself": 1, "bond_lengths_ang": {"O": [1.89, 2.0, 2.08], "species O": [1.94]}, "height_over_the_clean_face's_outermost_heavy_atom_ang": -1.5, "binding_energy_eV": {"r²SCAN": 1027.26, "HSE06": 1027.4, "PBEsol": 1027.14}, "shifts": [{"from": "the substrate's own line", "eV": {"r²SCAN": 0.11, "HSE06": 0.11, "PBEsol": 0.14}, "initial-state_part_in_r²SCAN_eV": -0.12, "final-state_part_in_r²SCAN_eV": 0.23}], "in_r²SCAN": {"bader_charge_without_and_with_the_hole_e": [1.32, 1.91], "correction_for_the_hole's_images_already_included_eV": 2.55}}, {"line": "Zn 2p3/2", "atom": "Zn4", "which_is": "surface Zn bonded to 3 O, and to O of the species", "atoms_like_it_with_itself": 1, "bond_lengths_ang": {"O": [1.87, 1.88, 2.04], "species O": [2.15]}, "height_over_the_clean_face's_outermost_heavy_atom_ang": -1.3, "binding_energy_eV": {"r²SCAN": 1027.74, "HSE06": 1027.89, "PBEsol": 1027.63}, "shifts": [{"from": "the substrate's own line", "eV": {"r²SCAN": 0.58, "HSE06": 0.59, "PBEsol": 0.63}, "initial-state_part_in_r²SCAN_eV": 0.34, "final-state_part_in_r²SCAN_eV": 0.24}], "in_r²SCAN": {"bader_charge_without_and_with_the_hole_e": [1.3, 1.9], "correction_for_the_hole's_images_already_included_eV": 2.58}}, {"line": "O 1s", "atom": "O5", "which_is": "surface O bonded to H and 2 Ga", "atoms_like_it_with_itself": 1, "bond_lengths_ang": {"H": [1.0], "Ga": [1.94, 1.95]}, "hydrogen_bonds": ["donated to O, 1.73 Å from the H"], "height_over_the_clean_face's_outermost_heavy_atom_ang": -0.3, "binding_energy_eV": {"r²SCAN": 538.44, "HSE06": 538.54, "PBEsol": 538.37}, "shifts": [{"from": "the substrate's own line", "eV": {"r²SCAN": 2.4, "HSE06": 2.49, "PBEsol": 2.28}, "initial-state_part_in_r²SCAN_eV": 1.52, "final-state_part_in_r²SCAN_eV": 0.88}], "in_r²SCAN": {"bader_charge_without_and_with_the_hole_e": [-1.26, -0.82], "correction_for_the_hole's_images_already_included_eV": 2.67}}], "agreement_of_the_functionals": {"shifts_whose_sign_they_agree_on": 7, "shifts_whose_sign_they_disagree_on": 0, "their_mean_span": "0.16 eV, or 9% of the shifts' mean size"}, "clean_face's_top_atoms'_binding_energies_in_r²SCAN_eV": ["Zn bonded to 3 O, 3.0 Å deep: 1027.48", "Zn bonded to 3 O, 1.9 Å deep: 1028.13", "O bonded to Ga and In, 0.0 Å deep: 535.19", "O bonded to 2 Ga and Zn, 3.1 Å deep: 536.43", "O bonded to Zn and 2 Ga, 0.9 Å deep: 537.14", "O bonded to Ga, Zn and In, 2.0 Å deep: 536.06", "O bonded to Ga, Zn and In, 2.1 Å deep: 536.50", "O bonded to 3 Ga, 2.8 Å deep: 535.98", "O bonded to 3 Ga, 1.5 Å deep: 537.15", "O bonded to 2 Ga, 0.4 Å deep: 535.70"], "structure": {"about": "In Å, with z along the outward normal. The atoms with lines are numbered, and the rest of the species and the slab's nearest atoms follow.", "cell_ang": [[10.829, 0.0, 0.0], [0.318, 10.751, 0.0], [0.0, 0.0, 23.0]], "atoms": ["O1 0.00 0.00 0.00", "O2 1.43 -0.31 0.17", "Zn3 -0.04 1.03 -1.65", "Zn4 2.14 -1.60 -1.40", "O5 -1.86 -1.86 -0.45", "H 1.47 -0.53 1.11", "H -1.19 -1.26 -0.01", "O 1.02 -3.04 -0.97", "O 3.92 -1.10 -1.74", "O 0.27 2.84 -2.10", "Ga -0.75 -3.09 -1.46", "Ga -2.37 -0.89 -2.07", "O -1.93 0.82 -2.28", "O 1.25 -0.26 -2.66", "O -1.15 -2.08 -2.90", "Zn 3.26 0.53 -2.49", "In 1.52 2.90 -3.84", "Ga 0.78 -0.58 -4.41", "O -3.68 -1.53 -3.19", "Ga 1.36 -4.83 -1.30", "Ga -0.84 4.26 -2.44", "O 0.84 1.19 -4.97", "O 3.10 2.38 -2.49", "Zn 5.23 -1.39 -3.09", "O -0.57 -4.93 -1.62"]}, "run_times": ["the ground state of a slab in VASP, in PBEsol and then r²SCAN and then HSE06, with its answer to a field (97 atoms): 1,450 s on 16 vCPUs (Intel Xeon).", "a core hole of a slab in VASP, in PBEsol and then r²SCAN and then HSE06, 5 runs (97 atoms): 971 to 2,267 s each on 16 vCPUs (AMD EPYC)."]}